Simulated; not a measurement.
{"formula": "AgAs", "space_group": "P2_12_12_1", "property": "plasma frequency and Fermi velocity", "method": {"name": "r²SCAN", "program": "The DFT code and BoltzTraP2 26.3.1", "known_error": "In our tests on 28 metals, its plasma frequencies missed the measured ones by 13% in the median and were mostly too high, most of all in the magnets Fe and FeSn, at 1.7 and 2.6 times the measured."}, "notes": ["BoltzTraP2 interpolated the bands from 762 irreducible k-points. The sums over the Fermi surface are at 300 K, without spin–orbit coupling. The plasma frequency is Drude's, unscreened. All electrons are taken to have one mean free path λ, which isn't calculated. Correlations that make electrons heavier are left out."], "caution": "Some of these results are doubtful; see the notes after them.", "structure": {"cell": {"a": 4.69, "b": 7.582, "c": 9.218}, "sites": [["Ag", "4a", 0.1532, 0.0325, 0.3093], ["Ag", "4a", 0.1487, 0.8138, 0.0755], ["As", "4a", 0.0078, 0.2599, 0.8288], ["As", "4a", 0.2445, 0.5497, 0.5079]], "relaxed_in": "r²SCAN", "starting_structure": "a calculated one from the Alexandria database"}, "values": {"plasma_frequency_eV": 0.84, "rms_fermi_velocity_1e5_m_per_s": 3.07, "resistivity_times_mean_free_path_1e-16_ohm_m2": 244, "lowest_plasma_frequency_eV": 0.59, "highest_plasma_frequency_eV": 1.0, "resistivity_times_mean_free_path_along_best_axis_1e-16_ohm_m2": 169, "resistivity_times_mean_free_path_along_worst_axis_1e-16_ohm_m2": 422}, "ground_state": {"method": "r²SCAN", "program": "dft", "energy_above_hull_meV_per_atom": 89, "magnetic_order": "none"}, "notes_on_the_results": {"notes": ["The plasma frequency is 1.00 eV along b, 0.86 along a and 0.59 along c, with a root mean square of 0.84. On their own k-mesh, these sums have 0.058 states per eV and atom at the Fermi level.", "The resistivity times λ is 169 × 10⁻¹⁶ Ω m² along b, 252 along a and 422 along c, with a harmonic mean of 244.", "In this method it has few carriers, whose number rests on a slight overlap of the bands, so these figures are only rough."]}, "run_times": {"this_property": ["r²SCAN single point with band energies, 7 runs (16 atoms, 144 k-points): from 38 s (bands at 54 k-points) to 4.4 min (bands at 320 k-points) on 16 vCPUs, summing to 16 min.", "BoltzTraP2, band interpolation and Boltzmann transport, 4 runs (16 atoms): from 2 s (4 bands, 54 irreducible k-points) to 4 s (5 bands, 762 irreducible k-points) on 4 vCPUs (AMD EPYC), summing to 11 s.", "Together these used 4.2 vCPU-hours."]}}